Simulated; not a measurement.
{"film": "amorphous In–Ga oxide (In:Ga = 1:1)", "defect": "an oxygen vacancy", "method": "Plane-wave PAW DFT in VASP 6.6.1, with the potentials In_d, Ga_d_GW, Zn, O and H, at 450 eV, in a periodic amorphous cell of about 72 metal atoms, made self-consistent at the one k-point (¼, ¼, ¼). Each run begins with a rough one in PBEsol, which in a charged cell gives a BRMIX warning, as it starts from neutral atoms. Every run is a single point at a structure that r²SCAN relaxed in our DFT code, in a cell that a learned potential had quenched. A defect's structure is a minimum from a search about one site. It needn't be the lowest there, nor its charge the stable one. The cell has one defect for about 100 O, and a uniform background cancels any charge. Its O are matched to the perfect film's by the least movement, which also names any vacant site, and a distance from the defect is from the nearest of that site and its H. The O K edge is the absorption of X-rays by one O's 1s electron, in the dipole approximation, as the mean of three polarisations. The cell is made self-consistent, without spin, with a whole 1s electron or half of one taken from that O and from the cell, in the meta-GGA r²SCAN or LAK. With that density held, the empty levels are found at four special k-points. A line's energy is its level, plus the cost in total energy of the whole hole in the same functional, plus one constant for each method, which puts crystalline ZnO's highest peak at 537.6 eV, the median of seven published spectra, which span 1.1 eV. Lines are Gaussians, 1 eV wide at half height, and there are no vibrations or excitations of a second electron. Everything is for 528 to 548 eV. The edge is where the cross-section first reaches 0.25 Mb, the mean energy is weighted by it, and a peak is a maximum that stands out by 3% of the highest. An initial-state shift is the depth of r²SCAN's 1s level with no hole, less the mean in the perfect cell. For that, the levels of the half of the atoms that lie furthest from the defect are aligned with the perfect cell's. The O is the hydroxyl's, or at a vacancy the one within 4 Å whose level the vacancy changes most, up or down. It's compared with the O at the same site of the perfect film. A film's spectrum would be the mean over all its O. The initial-state shifts aren't corrected for the charged defect's periodic images or background. In, Ga and Zn count as bonded to O within 2.65, 2.35 and 2.5 Å, and to H within 2.45, 2.2 and 2.25, and H to O within 1.3.", "film's_making": "The film is modelled by 8 cubic, periodic and stoichiometric cells of 180 atoms, with no surface and no hydrogen of their own. A learned potential cooled each from a melt, at 10 K/ps from 1,900 to 700 K, at no pressure. r²SCAN relaxed the cells to zero pressure, though a cube keeps a shear stress of about 1 GPa, and aged them: it put a vacancy (neutral, and +2) or a proton at each O, or a hydride beside each metal atom, relaxed, undid that and relaxed again, and kept any form that was over 0.04 eV lower with no O–O or metal–metal bond. A wider search can still find lower ones. A sputtered or ALD film isn't made so, and its structure may differ.", "known_errors": "At three sites in r²SCAN with a whole hole, a 3×3×3 mesh in place of the four k-points changed the cross-section by 1% on average, and moved the edge and peaks by at most 0.1 eV, though a faint peak can come or go. No larger cell was tried, and no second code has repeated a spectrum.", "lab_check": "Six measured peaks of crystalline β-Ga₂O₃, In₂O₃ and Mg(OH)₂ were compared with our nearest ones. On the scale that we had fixed beforehand, from the highest peaks of ZnO and MgO, r²SCAN's with a whole hole were 1.0 eV off on average, or 30% of the peaks' spacing, which misses our bar of 15%. That matched different peaks of MgO, so after seeing the spectra we set the scale here on ZnO alone. On it the miss is 0.5 eV (15%) with a whole hole in either functional, which is no fresh test. Half a hole does as well on the oxides, but gives no separate first peak in the hydroxide. The heights weren't checked, and we found no measured spectrum of a film like these or of a defect.", "series": "O K edges: oxygen vacancies in amorphous In–Ga oxide (In:Ga = 1:1)", "cell": {"name": "cell 5, site 99, from a later search", "atoms_with_no_defect": "In36 Ga36 O108", "side_Å": 13.21, "film's_density_g/cm³": 6.02}, "charge": "+2", "metals_about_the_vacant_site_in_the_perfect_film": "InGa2", "atoms_within_4_Å_of_the_defect_or_described_below,_by_their_numbers_in_this_cell,_xyz_in_Å": "the vacant site: 0.00 0.00 0.00; O 162: 1.07 -0.73 0.62; Ga 57: 0.65 -1.53 -0.99; Ga 69: -0.04 -0.42 2.08; O 94: 0.53 -0.17 -2.30; In 14: -0.52 2.30 0.06; O 123: -1.22 1.16 1.72; O 119: -1.66 -1.38 1.93; O 99: -0.91 -2.62 -1.18; O 148: 0.96 2.56 -1.41; O 77: -2.43 1.71 -0.86; O 103: 1.34 0.69 2.82; In 16: -3.17 -0.03 1.31; O 159: 1.18 3.07 1.09; O 113: 1.88 -2.84 -1.13; In 0: 3.15 -0.71 1.58; In 13: 2.35 1.00 -2.59; Ga 70: -0.83 0.38 -3.60; O 139: 3.69 0.50 -1.12; O 166: -3.81 -0.71 -0.60", "O": "atom 123", "is": "the most changed O within 4 Å", "neighbours_(and_how_many_O_each_metal_has)": "Ga at 2.01 Å (5 O), In at 2.12 Å (5 O), In at 2.16 Å (5 O), In at 2.32 Å (5 O)", "from_the_defect_Å": 2.4, "in_the_perfect_film": "In at 2.03 Å (5 O), In at 2.09 Å (6 O), In at 2.12 Å (5 O)", "moved_from_there_Å": 0.45, "initial-state_shift_in_r²SCAN_eV": 0.91, "of_which_the_change_from_the_perfect_film_eV": 1.44, "absorption_in_the_perfect_film": {"cross-section_in_Mb_at_every_0.5_eV_from_528_eV": {"r²SCAN, whole hole": "0.00 0.00 0.00 0.00 0.01 0.03 0.12 0.31 0.58 0.85 0.91 0.75 0.54 0.47 0.57 0.71 0.71 0.71 0.76 0.76 0.75 0.73 0.65 0.53 0.49 0.55 0.58 0.45 0.35 0.35 0.37 0.35 0.33 0.32 0.33 0.37 0.40 0.41 0.40 0.37 0.35", "r²SCAN, half a hole": "0.00 0.00 0.00 0.01 0.03 0.08 0.16 0.29 0.54 0.84 0.94 0.77 0.60 0.59 0.69 0.73 0.75 0.81 0.84 0.88 0.94 0.93 0.79 0.65 0.63 0.73 0.73 0.56 0.46 0.47 0.45 0.42 0.39 0.37 0.39 0.43 0.46 0.47 0.43 0.40 0.39", "LAK, whole hole": "0.00 0.00 0.00 0.00 0.01 0.04 0.14 0.33 0.59 0.83 0.85 0.73 0.56 0.50 0.60 0.70 0.68 0.68 0.73 0.72 0.70 0.67 0.59 0.49 0.46 0.52 0.57 0.46 0.36 0.35 0.36 0.34 0.33 0.33 0.33 0.37 0.39 0.40 0.38 0.35 0.35"}, "peaks_in_eV_(and_Mb)": {"r²SCAN, whole hole": "532.8 (0.92), 537.1 (0.76), 540.8 (0.59), 542.9 (0.37), 546.6 (0.41)", "r²SCAN, half a hole": "532.9 (0.94), 538.2 (0.95), 540.7 (0.76), 546.3 (0.47)", "LAK, whole hole": "532.8 (0.87), 535.6 (0.71), 537.1 (0.74), 540.9 (0.57), 546.5 (0.40)"}, "edge_eV": {"r²SCAN, whole hole": 531.37, "r²SCAN, half a hole": 531.37, "LAK, whole hole": 531.31}, "mean_energy_eV": {"r²SCAN, whole hole": 538.5, "r²SCAN, half a hole": 538.67, "LAK, whole hole": 538.46}}, "absorption_with_the_defect": {"cross-section_in_Mb_at_every_0.5_eV_from_528_eV": {"r²SCAN, whole hole": "0.00 0.00 0.00 0.00 0.00 0.00 0.01 0.05 0.22 0.60 1.12 1.37 1.12 0.81 0.59 0.49 0.56 0.70 0.74 0.80 0.86 0.81 0.73 0.60 0.48 0.43 0.40 0.39 0.36 0.35 0.37 0.40 0.40 0.41 0.43 0.41 0.35 0.30 0.27 0.25 0.26", "r²SCAN, half a hole": "0.00 0.00 0.00 0.00 0.00 0.01 0.03 0.11 0.27 0.55 1.06 1.40 1.18 0.88 0.70 0.64 0.71 0.77 0.83 0.95 0.99 1.00 0.96 0.83 0.70 0.58 0.52 0.49 0.44 0.43 0.46 0.47 0.49 0.52 0.52 0.46 0.38 0.33 0.30 0.30 0.31", "LAK, whole hole": "0.00 0.00 0.00 0.00 0.00 0.00 0.01 0.07 0.27 0.67 1.16 1.33 1.04 0.76 0.55 0.46 0.55 0.66 0.71 0.78 0.83 0.77 0.69 0.56 0.45 0.42 0.39 0.38 0.36 0.35 0.38 0.40 0.40 0.40 0.41 0.40 0.34 0.29 0.26 0.25 0.26"}, "peaks_in_eV_(and_Mb)": {"r²SCAN, whole hole": "533.5 (1.37), 538.0 (0.86), 545.1 (0.43)", "r²SCAN, half a hole": "533.5 (1.40), 538.5 (1.00), 544.8 (0.53)", "LAK, whole hole": "533.4 (1.34), 537.9 (0.83), 545.2 (0.42)"}, "edge_eV": {"r²SCAN, whole hole": 532.06, "r²SCAN, half a hole": 531.96, "LAK, whole hole": 531.97}, "mean_energy_eV": {"r²SCAN, whole hole": 538.33, "r²SCAN, half a hole": 538.53, "LAK, whole hole": 538.29}}, "change_from_the_perfect_film_eV": {"edge": {"r²SCAN, whole hole": 0.68, "r²SCAN, half a hole": 0.59, "LAK, whole hole": 0.66}, "mean energy": {"r²SCAN, whole hole": -0.16, "r²SCAN, half a hole": -0.14, "LAK, whole hole": -0.17}}, "run_times": ["r²SCAN ground state, with core levels and field gradients, in VASP, 2 runs (179 to 180 atoms): 792 to 868 s each on 16 vCPUs (AMD EPYC, Intel Xeon).", "r²SCAN single point with a core hole, and its absorption at that density, in VASP, 2 runs (179 to 180 atoms): 2,315 to 2,609 s each on 16 vCPUs (AMD EPYC).", "r²SCAN single point with half a core hole, and its absorption at that density, in VASP, 2 runs (179 to 180 atoms): 2,288 to 3,656 s each on 16 vCPUs (AMD EPYC).", "LAK single point with a core hole, and its absorption at that density, in VASP, 2 runs (179 to 180 atoms): 2,741 to 4,665 s each on 16 vCPUs (AMD EPYC).", "LAK ground state, with core levels and field gradients, in VASP, 2 runs (179 to 180 atoms): 625 to 1,050 s each on 16 vCPUs (AMD EPYC)."]}